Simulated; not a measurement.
{"formula": "CuCoP2O7", "space_group": "P1", "property": "lattice thermal conductivity", "of": {"temperature_K": 300}, "method": {"name": "harmonic phonons by finite displacements in r²SCAN+U", "program": "Our DFT code for the forces and phonopy 4.13 for the interpolation, with our own scripts for the force constants and sums", "known_error": "In our tests of r²SCAN, 11 of 136 crystals with a measured structure had an imaginary mode, and in 7 crystals whose lowest mode was at 20i to 73i cm⁻¹, VASP's lay within 9 cm⁻¹ of it."}, "notes": ["Wavevectors q are in the reciprocal axes of the conventional cell.", "The remaining notes are on the crystal's structure and ground state.", "r²SCAN binds monovalent Cu in oxides too weakly against divalent Cu and the metal, by about 0.1 eV for each Cu atom in our test against measurement. So it makes Cu₂O unstable against CuO and Cu, though the real one is stable.", "r²SCAN+U can choose the wrong magnetic order, or give one to a crystal that really has none."], "caution": "Some of these results are doubtful; see the notes after them.", "values": {"conductivity_W_per_m_K": null}, "structure": {"cell": {"a": 4.553, "b": 5.234, "c": 5.409, "alpha": 101.3, "beta": 100.85, "gamma": 101.11}, "sites": [["Cu", "1a", 0, 0, 0], ["Co", "1a", 0.9899, 0.6452, 0.4061], ["P", "1a", 0.4231, 0.512, 0.8951], ["P", "1a", 0.6039, 0.0998, 0.4764], ["O", "1a", 0.2427, 0.3544, 0.0471], ["O", "1a", 0.2398, 0.671, 0.7518], ["O", "1a", 0.2906, 0.9322, 0.3091], ["O", "1a", 0.5322, 0.3079, 0.6959], ["O", "1a", 0.7277, 0.6954, 0.068], ["O", "1a", 0.7883, 0.2534, 0.325], ["O", "1a", 0.7876, 0.9318, 0.6182]], "relaxed_in": "r²SCAN+U (U = 2.3 eV on Co)", "starting_structure": "a calculated one from the Alexandria database"}, "ground_state": {"method": "r²SCAN+U", "program": "our DFT code", "energy_above_hull_meV_per_atom": 25, "magnetic_order": "antiferromagnetic"}, "notes_on_the_results": {"notes": ["No conductivity was calculated, since the Boltzmann equation needs every phonon to be real.", "There are imaginary modes at 4 of the 8 wavevectors that were calculated. The lowest calculated mode is 51i cm⁻¹ at q = (1/2, 1/2, 0). It has 62% of its kinetic energy on O, 16% on Co and 14% on Cu. O moves furthest. So the crystal would distort at 0 K, unless zero-point motion prevents it. Heat can make such a structure stable, which harmonic phonons can't show.", "The remaining notes are on the crystal's structure and ground state.", "The crystal lies 25 meV per atom above another structure of this formula, one built by analogy with a form of ZnCoP₂O₇, in space group P2_1/c.", "The crystal has moments on Cu, which has no U, and in our tests on such compounds the gap in r²SCAN+U was typically a third of HSE06's."]}, "run_times": {"this_property": ["Our DFT code, r²SCAN+U single point, 298 runs (spin-polarised): from 22 s (22 atoms, 144 k-points) to 2.6 min (44 atoms, 72 k-points) on 16 vCPUs, summing to 5.8 h.", "Our DFT code, PBEsol+U single point, 4 runs (22 atoms, spin-polarised): from 17 s to 29 s (both of those: 24 k-points, light settings) on 4 vCPUs, summing to 91 s.", "Our DFT code, PBEsol+U single point (22 atoms, 168 k-points, spin-polarised): 26 s on 16 vCPUs (AMD EPYC).", "Our DFT code, PBEsol+U search for the lowest filling of the orbitals, 2 runs (22 atoms, 18 k-points, spin-polarised, light settings): 15 to 72 s each on 4 vCPUs.", "Our DFT code, PBEsol+U relaxation (22 atoms, 48 k-points, spin-polarised, 9 steps): 37 s on 16 vCPUs (AMD EPYC).", "Our DFT code, PBEsol+U single point with band energies, 3 runs (22 atoms, 168 k-points, spin-polarised): from 34 s (bands at 45 k-points) to 64 s (bands at 153 k-points) on 16 vCPUs (AMD EPYC), summing to 2.3 min.", "Our DFT code, PBEsol+U DFPT permittivity and Born charges with their ground state (22 atoms, 112 k-points, 128-point k-mesh for the field's response in a reduced basis, spin-polarised): 7.8 min on 16 vCPUs (AMD EPYC).", "phonopy, phonon spectrum and thermal properties from given force constants (11 atoms): 8 s on 4 vCPUs (AMD EPYC).", "phonopy, phonon density of states from given force constants (11 atoms): 4 s on 4 vCPUs (AMD EPYC).", "Together these used 96 vCPU-hours."]}}